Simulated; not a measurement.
{"formula": "La2RhAgZn", "space_group": "P2_1/m", "property": "orbital make-up of the electronic states", "method": {"name": "r²SCAN, with Löwdin's projections of the states", "program": "our DFT code", "known_error": "In our tests on 61 crystals, our DFT code and VASP agreed within 0.05 eV on a centre and 1 point on a share nine times in ten, but another choice of orbitals often changes a share by 10 to 60% of itself, and typically moves a centre by 0.1 eV, or by 0.3 for an early metal's d and 0.7 for a metal's p."}, "notes": ["Our DFT code projects the states on free atoms' orbitals, made orthogonal by Löwdin's method, and our own script averages over energy, so counts and shares are approximate.", "A shell's centre is the mean energy of the middle 80% of its filled states, over all its element's atoms, and its marks are the means around their 10% and 90% points. Its count includes its share of the bonds, so a formally empty shell has one too.", "In our tests against measurement (in arXiv:1505.05245 and arXiv:2007.11150), r²SCAN put the d states of Zn and Cd 1.6 to 3.2 eV too high.", "Energies are from the Fermi level, and states are counted down to −12 eV, or −17 for La 5d and Zn 3d. A shell may have gaps between its marks, so its centre is a mean and needn't be a level. Weight in a distant band can pull a mark far out, and the centre too.", "Densities of states are of both spins, and are converged to about 5%, except beside narrow peaks and in dips. Those at the Fermi level are averaged over about 0.1 eV, so beside a steep edge they take in its tail.", "The rest of the states lies in shells that aren't named, such as most elements' outer s, or in no orbital, as between the atoms. Most metals' empty p shells aren't projected on, so their neighbours' counts and shares take in part of that weight.", "The d shell of La is wide enough to take in part of the neighbours' states, so its weight in the filled states and at the Fermi level can be too high.", "The f shell of La is empty in the free atom, so its count is mixed in from other states, and its weight in the filled states and at the Fermi level depends much on the projection."], "values": {"filled_shells": {"La 5d": {"electrons_per_atom": 2.2, "centre_eV": -2.07, "lower_mark_eV": -4.5, "upper_mark_eV": -0.3}, "La 4f": {"electrons_per_atom": 0.2, "centre_eV": -1.92, "lower_mark_eV": -4.0, "upper_mark_eV": -0.3}, "Rh 4d": {"electrons_per_atom": 8.3, "centre_eV": -2.68, "lower_mark_eV": -3.6, "upper_mark_eV": -1.6}, "Ag 4d": {"electrons_per_atom": 9.8, "centre_eV": -5.19, "lower_mark_eV": -5.7, "upper_mark_eV": -4.8}, "Zn 3d": {"electrons_per_atom": 10.0, "centre_eV": -7.34, "lower_mark_eV": -7.4, "upper_mark_eV": -7.1}}, "states_at_the_fermi_level_per_eV_per_atom": 0.58, "mean_states_per_eV_per_atom_in_ranges_from_the_fermi_level": {"−1.5 to 0 eV": 0.51, "−0.3 to 0 eV": 0.52, "0 to 0.3 eV": 0.76, "0 to 1.5 eV": 0.92}, "shares_at_the_fermi_level_percent": {"La 5d": 58, "Rh 4d": 7, "La 4f": 6, "Ag 4d": 1, "the rest": 28}, "states_at_the_fermi_level_per_eV_per_atom_of_its_element": {"La 5d": 0.84, "La 4f": 0.083, "Rh 4d": 0.2, "Ag 4d": 0.035, "Zn 3d": 0.006}}, "structure": {"cell": {"a": 7.711, "b": 4.281, "c": 7.872, "beta": 109.18}, "sites": [["La", "2e", 0.1345, 0.25, 0.3543], ["La", "2e", 0.2767, 0.25, 0.958], ["Rh", "2e", 0.8721, 0.25, 0.8939], ["Ag", "2e", 0.6612, 0.25, 0.3383], ["Zn", "2e", 0.5504, 0.25, 0.6639]], "relaxed_in": "r²SCAN", "starting_structure": "a calculated one from the Alexandria database"}, "ground_state": {"method": "r²SCAN", "program": "our DFT code", "energy_above_hull_meV_per_atom": 34, "magnetic_order": "none"}, "notes_on_the_results": {"notes": ["Within 1.5 eV of the Fermi level the density of states, per eV and atom and averaged over about 0.1 eV, is highest (1.10) at +1.35 eV. Within 1.5 eV of the Fermi level it is lowest (0.36) at −1.05 eV."]}, "run_times": {"this_property": ["Our DFT code, r²SCAN single point with density of states (10 atoms, 200 k-points, 1,215-point k-mesh for the density of states): 51 s on 16 vCPUs (AMD EPYC)."]}}